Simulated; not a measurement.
{"material": "amorphous Zr₆₂Nb₂₄Hf₁₄ oxide", "nominal_atomic_percent": {"Hf": 4.49, "Nb": 7.69, "O": 67.95, "Zr": 19.87}, "how_its_cells_were_made": "The learned potential PET-MAD-S 1.6 cooled 6 melts of about 102 atoms (starting temperature 3600 to 4400 K) at 79 to 97 K/ps, with its pressure corrected to DFT's, to 45% of their starting temperature, and then to 300 K in a few ps. VASP, in r²SCAN+rVV10 without spin, then relaxed each glass's atoms and volume at 0 K. Springs kept the hot anions from pairing. So fast a quench leaves more disorder than a real glass has, and the composition may really crystallise or unmix.", "cell": "Number 1 of 6. One cell's values scatter about the glass's.", "atoms_in_the_cell": {"Hf": 4, "Nb": 8, "O": 68, "Zr": 20}, "structure": {"method": "A learned potential's quench, last relaxed in r²SCAN+rVV10 by our DFT code.", "cubic_cell_side_angstrom": 10.86, "positions_angstrom": {"Hf": [[5.76, 2.4, 9.37], [0.65, 0.88, 10.8], [8.46, 1.04, 1.59], [0.19, 9.29, 2.67]], "Nb": [[9.74, 9.05, 10.07], [1.59, 5.26, 6.76], [9.04, 2.04, 9.28], [6.69, 2.92, 4.42], [9.94, 10.59, 5.23], [8.45, 5.16, 2.22], [4.27, 0.82, 6.38], [10.4, 6.62, 4.73]], "O": [[8.24, 3.25, 5.49], [1.35, 8.04, 1.43], [0.57, 5.26, 3.8], [4.99, 6.91, 7.93], [6.16, 0.46, 9.21], [5.7, 6.06, 10.12], [0.09, 1.75, 9.16], [5.01, 3.97, 4.87], [8.6, 6.44, 5.34], [4.9, 1.5, 0.24], [2.89, 10.25, 7.05], [0.1, 9.68, 6.47], [8.14, 10.2, 5.78], [0.61, 5.28, 0.83], [7.27, 3.21, 8.37], [9.67, 8.56, 4.35], [5.8, 1.45, 5.36], [7.73, 2.14, 10.73], [8.52, 0.98, 7.91], [6.0, 8.94, 9.19], [4.47, 1.94, 7.79], [10.33, 4.91, 6.13], [9.53, 6.57, 2.79], [7.14, 4.52, 3.42], [9.63, 3.71, 2.98], [3.19, 6.42, 0.24], [8.1, 7.9, 10.48], [6.56, 5.4, 6.91], [7.19, 8.18, 7.07], [8.75, 6.14, 8.53], [5.21, 4.39, 1.58], [7.05, 6.56, 1.89], [8.96, 9.32, 8.48], [7.24, 1.89, 2.96], [1.14, 7.78, 3.86], [2.65, 7.43, 8.7], [3.42, 4.97, 7.34], [3.85, 7.09, 2.73], [10.27, 1.49, 5.66], [1.12, 5.17, 8.56], [7.18, 10.44, 1.0], [9.47, 0.16, 10.58], [2.92, 5.52, 4.95], [1.31, 10.75, 1.75], [3.47, 7.8, 6.22], [1.16, 2.51, 3.54], [3.04, 1.52, 5.14], [4.26, 3.78, 9.88], [1.02, 10.36, 4.27], [0.82, 7.02, 6.21], [9.63, 8.98, 1.27], [9.56, 0.04, 3.13], [6.89, 9.14, 3.39], [2.6, 4.38, 2.36], [1.53, 3.56, 5.9], [10.22, 2.08, 1.03], [0.02, 7.46, 9.89], [3.83, 2.15, 2.86], [3.57, 9.57, 9.96], [5.56, 8.44, 1.15], [4.13, 10.36, 2.0], [3.52, 9.82, 4.4], [8.83, 4.88, 0.43], [0.77, 9.84, 10.02], [5.39, 10.1, 6.79], [1.91, 2.41, 0.59], [5.72, 7.4, 4.76], [9.65, 3.83, 8.75]], "Zr": [[6.95, 7.1, 8.81], [5.13, 6.28, 1.2], [2.02, 8.26, 10.38], [8.31, 4.6, 7.18], [0.6, 3.51, 1.82], [3.03, 3.55, 4.32], [7.23, 10.23, 7.78], [4.16, 8.82, 7.99], [10.52, 3.26, 4.85], [7.68, 8.49, 1.59], [4.85, 8.81, 3.22], [2.71, 0.48, 3.19], [1.93, 6.37, 2.45], [4.75, 6.04, 5.93], [1.91, 8.98, 5.69], [10.29, 5.47, 9.86], [3.83, 5.69, 9.21], [3.86, 3.06, 1.02], [5.29, 10.31, 0.07], [7.59, 8.21, 5.14]]}}, "density": {"method": "The volume that VASP's r²SCAN+rVV10 gave after the learned potential's quench.", "known_error": "It was 4% from the measured density (root mean square) in 45 oxide glasses and dense films.", "g_per_cm3": 5.67}, "thermal_conductivity": {"method": "Calculated by the harmonic theory of Allen and Feldman, in r²SCAN+rVV10 without spin, by our plane-wave PAW DFT code. That relaxed the cell's atoms again at its volume, to 0.003 eV/Å, and found its force constants by perturbation theory, at 500 eV and Γ. They were interpolated to 4×4×4 wavevectors, with the long-ranged forces of the Born charges. A mode's diffusivity sums its couplings to the others by the heat flux, and we gave that sum's delta function a Gaussian's standard deviation of 1.2 meV, which is four spacings of the lower half of the modes. The modes have Bose–Einstein statistics, and the structure is frozen at every temperature. Anharmonicity, the long free paths of sound waves, any electrons' heat and a film's interfaces are left out.", "known_error": "It usually reads low, and it failed its check on films. For about 55 bulk oxide glasses at room temperature, it gave a median 0.8 of the measured value, and 0.65 to 1.1 for eight in ten. About a quarter of those were measured as diffusivities, which we multiplied by our own heat capacities. For 19 oxide and nitride films the median was 0.8 too, but that range was 0.5 to 1.6, and it predicted the changes between one laboratory's films no better than assuming none. In–Zn and In–Ga–Zn oxides read 0.45 to 0.75, and no oxide of Hf or Zr could be checked. Other temperatures are nearly unchecked, and the cold values can be much lower still, as Si₃N₄'s was at 100 K.", "at_300_k_w_per_m_k": 0.909, "along_x_y_and_z_at_300_k_w_per_m_k": [0.962, 0.917, 0.848], "by_temperature_w_per_m_k": {"100 K": 0.422, "150 K": 0.606, "200 K": 0.742, "250 K": 0.839, "300 K": 0.909, "400 K": 0.996, "500 K": 1.04, "600 K": 1.07}}, "dielectric_response": {"method": "Perturbation theory in r²SCAN+rVV10 by our DFT code, on a shifted 2×2×2 mesh, with the ions' part from the harmonic modes at Γ. One soft mode can dominate that part in a cell.", "known_error": "These weren't themselves checked against measurements. In 356 oxide cells both constants were a median 2% above those of a method in VASP, whose static constant erred by about 25% against measured oxides. That one was 1.6 to 1.8 times too high for five of nine films with much La or Zr, and only 0.4 to 0.6 of the four highest measured constants, those of Nb₂O₅, SrTa₂O₆, LaLuO₃ and a bismuth borate.", "electronic_dielectric_constant": 4.67, "static_dielectric_constant": 23.6, "mean_born_charges_e": {"Hf": 5.17, "Nb": 5.89, "O": -2.55, "Zr": 5.29}}, "run_times": ["r²SCAN+rVV10 relaxation, perturbation theory with a field and Allen–Feldman sums in our DFT code (100 atoms): 629 s on 16 vCPUs (AMD EPYC)."]}